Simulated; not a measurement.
{"formula": "Sm2Sn2O7", "space_group": "Fd-3m", "property": "band gap under pressure", "method": {"name": "r²SCAN, from cells of slightly less and more volume with the shape and atoms relaxed, at 0 K", "program": "our DFT code", "known_error": "In our tests of r²SCAN on nine mostly stiff crystals without moments, the gap's dE/d ln V was on average 1.0 eV from the measured one and its dE/dP 7 meV per GPa, though a soft crystal's error per GPa can be many times that; none of those tests used our PAW files with 4f in the core."}, "notes": ["With 4f held in the core, the band edges are those of the other electrons, and the real crystal may have a 4f level between them.", "The slopes leave out spin–orbit coupling, which can change them.", "The remaining notes are on the crystal's structure and ground state.", "Sm is calculated as trivalent, with its 4f electrons held in the core, so their moment and levels are left out. Its PAW file is pslibrary's, regenerated with an added f projector that was set by agreement with VASP.", "Sm's empty 4f level may really lie below the conduction band, and narrow the gap.", "The gap in r²SCAN is usually too narrow, unless a real 4f level lies inside it.", "The ground state's values with spin–orbit coupling are our DFT code's without it, plus the changes that VASP finds in r²SCAN, since our DFT code can't add it with our PAW files that hold 4f electrons in the core."], "values": {"gap_slope_with_pressure_meV_per_GPa": 42.7, "gap_slope_with_log_volume_eV": -7.89, "least_direct_gap_slope_with_log_volume_eV": -7.89, "hydrostatic_bulk_modulus_GPa": 185}, "measured": ["Measured: bulk modulus 193.8 GPa (powder, ultrasonic resonance)."], "structure": {"origin_choice": 2, "cell": {"a": 10.526}, "sites": [["Sm", "16c", 0, 0, 0], ["Sn", "16d", 0.5, 0.5, 0.5], ["O", "8a", 0.125, 0.125, 0.125], ["O", "48f", 0.4154, 0.125, 0.125]], "relaxed_in": "r²SCAN", "starting_structure": "a calculated one from the Materials Project"}, "ground_state": {"method": "r²SCAN", "program": "our DFT code", "energy_above_hull_meV_per_atom": 0, "band_gap_eV": 3.6, "band_gap_with_spin_orbit_eV": 3.58, "magnetic_order_without_4f_moments": "none"}, "notes_on_the_results": {"notes": ["With 2% less and more volume (steps of 0.02 in ln V), and the shape and atoms relaxed, the pressure changes by +3.86 and −3.54 GPa, which is a bulk modulus of 185 GPa.", "The r²SCAN gap changes by +157 meV when squeezed and by −158 meV when stretched, so dE/d ln V is −7.89 eV and dE/dP is 42.7 meV per GPa.", "The gap stays direct, so the least direct gap has nearly the same slope."]}, "run_times": {"this_property": ["Our DFT code, r²SCAN relaxation in a fixed cell, 3 runs (22 atoms, 5×5×5 k-mesh): from 8 s (1 step) to 11 s (3 steps) on 16 vCPUs (AMD EPYC), summing to 29 s.", "Our DFT code, r²SCAN single point with band energies, 3 runs (22 atoms, 3×3×3 k-mesh, bands at 8 k-points): 8 to 10 s each on 4 vCPUs (AMD EPYC), summing to 28 s.", "Together these used 9.6 vCPU-minutes."]}}